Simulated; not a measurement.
{"formula": "UCu4Al8", "space_group": "I4/mmm", "property": "surface energy and work function", "of": {"face": "(1 0 0)", "terminations": ["Al, with Al at 0.58 Å and 4 Cu at 0.86 Å beneath it as cut", "UAl4, with Al at 1.34 Å beneath it as cut"]}, "method": {"name": "r²SCAN on a slab", "program": "dft", "known_error": "In our r²SCAN tests on four faces of Fe and Ni, work functions were 0.25 to 1.0 eV too low, and Fe's mean surface energy matched measurement; other magnets' are untested."}, "notes": ["The slab was started in the crystal's magnetic order, and no other was tried at the face.", "Its f electrons can settle in other orbitals than the crystal's, which isn't checked directly. In our tests that moved a metal's surface energy by about 0.1 J/m², and made an oxide's far too high.", "The surface stress is rough: in our test on one face of a metal, it went from 0.8 to 1.9 N/m with the mesh and the thickness.", "The moments are sizes, for each element's outermost atoms, however deep those lie. Each is within a sphere whose radius is about 0.4 of its atom's shortest bond, so a change in that bond at the face changes the value by that alone.", "The cut breaks 24.7 Al–Al (2.68 to 3.17 Å), 17.9 Cu–Al (2.55 to 2.69 Å), 9.0 U–Cu (3.35 to 3.36 Å) and 6.7 U–Al (3.05 to 3.18 Å) bonds per nm², for the two new faces together.", "The slab's two sides differ, so its energy and stress are their means, and any pair of numbers is in the order of the terminations.", "The slab is bare and stoichiometric. A learned potential (PET-OMat) chose its cut and starting positions, from which r²SCAN relaxed it, with its middle held. A reconstruction may have been missed, and no other thickness was tried.", "The values leave out spin–orbit coupling.", "The remaining notes are on the crystal's structure and ground state.", "A partly filled 5f shell has several states in r²SCAN, and a calculation can end in one that is up to 0.1 eV per atom above the lowest, with another gap and another ranking of the magnetic orders. In our tests, r²SCAN's volumes for metals with moments on uranium ran from 4% too small to 7% too large.", "DFT can miss strong correlation in the 5f bands of uranium, so the real states at the Fermi level may be quite different.", "r²SCAN can give a metal moments that are too large, or that the real one lacks, and can choose the wrong order."], "caution": "Some of these results are doubtful; see the notes after them.", "values": {"mean_surface_energy_J_per_m2": 1.21, "work_function_eV": [4.46, 3.86], "mean_tensile_surface_stress_averaged_over_directions_N_per_m": 1.9, "outer_atoms_move_out_from_slab_middle_A": [{"Al": -0.14}, {"Al": {"least": -0.03, "greatest": 0.09}, "U": 0.01}], "moment_within_spheres_of_topmost_atoms_μB": [{"U": 2.46}, {"U": 2.63}], "their_moment_within_spheres_in_the_crystal_μB": [{"U": 2.47}, {"U": 2.47}]}, "structure": {"cell": {"a": 8.783, "c": 5.081}, "sites": [["U", "2a", 0, 0, 0], ["Cu", "8f", 0.25, 0.25, 0.25], ["Al", "8i", 0.3477, 0, 0], ["Al", "8j", 0.2817, 0.5, 0]], "relaxed_in": "r²SCAN", "starting_structure": "a calculated one from the Materials Project", "slab": {"atoms": 78, "thickness_A": 13.2, "surface_cell": {"a": 5.08, "b": 17.57, "gamma": 90.0}}}, "ground_state": {"method": "r²SCAN", "program": "dft", "energy_above_hull_meV_per_atom": 0, "magnetic_order": "antiferromagnetic"}, "notes_on_the_results": {"notes": ["Those differ slightly, which adds to the error of any difference between the runs, and can by itself fail a check.", "The remaining notes are on the crystal's structure and ground state.", "Learned potentials relaxed some other structures of this formula and put them higher, and DFT didn't calculate them, so one may still be lower.", "The ground state's moments on uranium are the spins alone, without the orbital moments that spin–orbit coupling brings. The real moments on uranium, and their order, may be quite different, and in many such metals they vanish.", "In its magnetic order, a distortion strains the crystal by up to 0.2%, which is averaged out in the structure that is given."]}, "run_times": {"this_property": ["The learned potential PET-OMat, first guess at the structure, which DFT may not use (26 atoms): 7 s on 4 vCPUs (AMD EPYC).", "The learned potential PET-OMat, screening and relaxations of candidate slabs, 4 runs: from 48 s (at most 96 atoms, 1 face) to 2.5 min (at most 159 atoms, 7 faces) on 16 vCPUs, summing to 5.8 min.", "r²SCAN relaxation in a fixed cell, with its SCF unconverged (78 atoms, 24 k-points, spin-polarised, cell with vacuum): 91 min on 16 vCPUs (Intel Xeon).", "r²SCAN relaxation in a fixed cell (78 atoms, 24 k-points, spin-polarised, cell with vacuum, 5 steps): 2.0 h on 32 vCPUs (Intel Xeon).", "r²SCAN relaxation in a fixed cell, 2 runs (spin-polarised, cell with vacuum): 6.4 min (26 atoms, 64 k-points, 4 steps) and 24 min (52 atoms, 24 k-points, 5 steps) on 16 vCPUs (Intel Xeon).", "r²SCAN single point (78 atoms, 44 k-points, spin-polarised, cell with vacuum): 40 min on 32 vCPUs (Intel Xeon).", "r²SCAN single point, 2 runs (spin-polarised, cell with vacuum): 2.8 min (26 atoms, 121 k-points) and 4.9 min (52 atoms, 55 k-points) on 16 vCPUs.", "r²SCAN single point, 6 runs (spin-polarised): from 2.9 min (26 atoms, 726 k-points) to 31 min (78 atoms, 45 k-points, cell with vacuum) on 16 vCPUs, summing to 75 min.", "r²SCAN relaxation in a fixed cell, 2 runs (78 atoms, 18 k-points, spin-polarised, cell with vacuum): 9.9 min (5 steps) and 21 min (4 steps) on 16 vCPUs.", "Together these used 148 vCPU-hours.", "These runs were for 5 cuts of its faces together."]}}